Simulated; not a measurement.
{"formula": "BeAs2", "space_group": "C2/c", "property": "point defect", "of": {"defect": "Be vacancy", "site": ["Be", "8f", 0.0826, 0.1862, 0.0755]}, "method": {"name": "r²SCAN supercell at one k-point, searched from several starting structures in PBEsol, corrected for its size, and set against HSE06's band edges", "program": "VASP 6.6.1, with our DFT code for the band edges and the permittivity, and pydefect 0.10.1 for the correction", "known_error": "This sort of defect wasn't checked systematically, but donors' levels deeper than 0.1 eV were 0.4 eV from measured ones on average, and anion vacancies' 0.6 eV; formation energies were 0.5 eV off for Schottky and Frenkel pairs, nearly all in halides, and a like calculation of neutral oxygen vacancies was 0.8 eV off."}, "notes": ["Two or more of the vacancy's holes can bond the anions around it in many ways, and the search began from few of those. In our tests on cations' vacancies a wider one lowered some states by over 1 eV, and changed the stable charges of 25 of 38, mostly by adding a positive one low in the gap. So at the charges that hold that many holes the energy may be too high, and a stable charge or a level may be missing or wrong."], "caution": "Some of these results are doubtful; see the notes after them.", "structure": {"cell": {"a": 10.694, "b": 10.692, "c": 8.369, "beta": 108.61}, "sites": [["Be", "8f", 0.0826, 0.1862, 0.0755], ["Be", "8f", 0.17, 0.4389, 0.4242], ["As", "4e", 0, 0.0746, 0.25], ["As", "4e", 0, 0.5503, 0.25], ["As", "8f", 0.0798, 0.3125, 0.5705], ["As", "8f", 0.1691, 0.0627, 0.9273], ["As", "8f", 0.2381, 0.3122, 0.2504]], "relaxed_in": "r²SCAN", "starting_structure": "a guess, made by putting other elements into another crystal's structure, and relaxing or resizing it with learned potentials"}, "values": {"host_band_gap_eV": 1.01, "stable_charges": [0, -1, -2], "further_charges_may_be_stable": true, "transition_levels": [{"charges": "0/-1", "above_valence_band_eV": 0.08, "below_conduction_band_eV": 0.93, "kind": "probably a shallow acceptor"}, {"charges": "-1/-2", "above_valence_band_eV": 0.44, "below_conduction_band_eV": 0.57}], "formation_energy_with_fermi_level_at_valence_band_top_eV": {"0": 2.25, "-1": 2.33, "-2": 2.77}, "formation_energy_with_fermi_level_in_mid_gap_eV": 1.76, "growth_for_these_energies": {"favours_the_defect": "most", "chemical_potentials_from_elements_at_0_K_eV": {"Be": -0.71}, "in_equilibrium_with": ["elemental As"]}, "opposite_growth": {"chemical_potentials_from_elements_at_0_K_eV": {"Be": -0.1}, "in_equilibrium_with": ["solid Be₃As₂ from our own calculations"], "adds_to_formation_energy_eV": 0.62}, "unpaired_electrons": {"0": 0, "-1": 1, "-2": 0}}, "ground_state": {"method": "r²SCAN", "program": "our DFT code", "energy_above_hull_meV_per_atom": 0, "magnetic_order": "none"}, "notes_on_the_results": {"notes": ["Charges from +2 to −2 were calculated, in a supercell of 48 atoms whose images lie 9.9 Å apart. There, at one mean-value k-point, away from Γ, VASP relaxed 16 defect structures with PBEsol, and then, with r²SCAN, the best at each charge that the defect held. A relaxation stops, often at its first step in the second functional, once it is predicted to gain under 4 meV more in the first or 8 meV in the second, and that gain is counted. One that runs out of steps may have up to 50 meV left. The size correction (after Kumagai and Oba) uses a static permittivity of 11.5 to 12.0 by axis. Of two sites it is on the one that is lowest at a charge of 0, by 0.03 eV in PBEsol. Its other charges were started only there, and on another site its levels may differ.", "Aligned by the mean electrostatic potential, HSE06's valence-band top lies 0.23 eV below r²SCAN's, and its conduction-band bottom 0.16 eV above r²SCAN's, whose gap is 0.63 eV with the supercell's settings. Unless it is said below, a deep level stays put while those edges move, so its depth changes by that edge's shift.", "At a charge of 0 and −1 the hole has a wide orbital made of the band's own states, so that hole's energy is counted from the valence-band top, and moves with it from r²SCAN to HSE06.", "At a charge of 0, its 4 nearest As (at first 2.21 to 2.27 Å away) move by 0.1 to 0.3 Å inwards. At a charge of −1, with one unpaired electron and 39% of the atoms' spin on two As, its 4 nearest As (at first 2.21 to 2.27 Å away) move about 0.15 Å inwards. At a charge of −2, its 4 nearest As (at first 2.21 to 2.27 Å away) move about 0.15 Å inwards.", "The following capture's numbers are only for information, and aren't settled, since a carrier has a wide orbital, which so small a cell confines. At a charge of −1 the defect can capture an electron from the conduction-band bottom, which frees 0.57 eV. The atoms then move, by 1.3 amu^½ Å in mass-weighted distance, and give 0.08 eV to phonons, so the emission peaks at 0.49 eV. By the forces that set off that motion, the phonons' mean energy is 41 meV, and so the Huang–Rhys factor is 1.9. That makes the band 0.14 eV wide at half its height in the cold, and 0.17 eV at 300 K. The two states' parabolas cross 0.76 eV up, which is the classical barrier to capture without light. Any error in HSE06's gap passes into these energies.", "With the Fermi level at the valence-band top, the formation energy is 3.35 eV at a charge of +2. By these runs that charge is never stable, and in a larger cell the defect may not keep it.", "The level (0/−1) is probably shallow, since nearly all of its depth is the correction for the cell's size.", "The remaining notes are on the crystal's structure and ground state.", "At its size, the gap in r²SCAN is typically 20 to 40% too narrow, by our tests, and can be under half the real one."]}, "run_times": {"this_property": ["Our DFT code, r²SCAN single point (24 atoms, 18 k-points): 17 s on 4 vCPUs (AMD EPYC).", "Our DFT code, HSE06 single point with band energies, 2 runs (24 atoms, 45 k-points): 4.1 min (bands at 2 k-points) and 4.5 min (bands at 1 k-point) on 32 vCPUs (AMD EPYC).", "Our DFT code, r²SCAN single point with band energies (24 atoms, 45 k-points, bands at 4 k-points): 12 s on 16 vCPUs (AMD EPYC).", "Our DFT code, r²SCAN DFPT Γ-point phonons, permittivity and Born charges with their ground state (24 atoms, 100 k-points, further k-points of its own for the field's response): 5.8 min on 16 vCPUs (AMD EPYC).", "pydefect, finite-size charge corrections, 16 runs: 2 s each on 4 vCPUs (Intel Xeon), summing to 32 s.", "Its runs, timed or not, include those on the perfect crystal, and any on an element, but not those behind its hull of competing phases."]}}